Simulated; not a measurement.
{"formula": "CaAlSi", "space_group": "P6_3/mmc", "property": "shifts of the vibrations at Γ with pressure", "method": {"name": "harmonic modes at Γ, from force constants by perturbation theory in r²SCAN, in cells with 2% less and more volume, with the shape and atoms relaxed", "program": "The DFT code, with our own scripts for the modes and their slopes", "known_error": "In our only test on a metal, Sb, the slope was nearly twice the measured one, while in 14 insulators without moments, half of 62 measured slopes, all under 10 cm⁻¹ per GPa, were met within 0.4."}, "notes": ["A Grüneisen parameter is −d ln ν/d ln V, and a slope is that times the frequency over the bulk modulus, both at zero pressure and 0 K.", "Under 50 cm⁻¹ neither a Grüneisen parameter nor a slope counts as a value, since a small error in the forces can change them much.", "In our tests, two codes' Grüneisen parameters differed by up to 0.15 for lines above 170 cm⁻¹, and mostly by up to 0.4 for those from 90 to 150, and none under 90 was compared. For a line near 90 cm⁻¹ that pressure softens fast, they were −5.9 and −4.4.", "In our tests on 20 non-magnetic metals in r²SCAN, 1.5 times the k-points along each axis changed the highest line's Grüneisen parameter by 3% or less in 18, and by 10 and 14% in the other two.", "The k-points can move a metal's low modes far: in our tests a denser mesh raised one by half in one metal, and made a large imaginary one real in another."], "caution": "Some of these results are doubtful; see the notes after them.", "structure": {"cell": {"a": 4.191, "c": 26.361}, "sites": [["Ca", "2a", 0, 0, 0], ["Ca", "4e", 0, 0, 0.1676], ["Al", "2c", "1/3", "2/3", 0.25], ["Al", "4f", "1/3", "2/3", 0.0899], ["Si", "2d", "1/3", "2/3", 0.75], ["Si", "4f", "1/3", "2/3", 0.5786]], "relaxed_in": "r²SCAN", "starting_structure": "a calculated one from the Materials Project"}, "values": {"highest_mode_slope_cm-1_per_GPa": 6.9, "highest_mode_gruneisen_parameter": 0.82, "least_gruneisen_parameter_of_modes_from_50_cm-1": 0.82, "modes": [{"frequency_cm-1": 30, "symmetry": "B1g", "allowed_in": "neither Raman nor infrared", "gruneisen_parameter": null, "slope_cm-1_per_GPa": null, "kinetic_energy_and_motion": "Al 78%"}, {"frequency_cm-1": 31, "symmetry": "A2u", "allowed_in": "infrared", "gruneisen_parameter": null, "slope_cm-1_per_GPa": null, "kinetic_energy_and_motion": "Al 80%, Si 16%"}, {"frequency_cm-1": 50, "symmetry": "E2g", "allowed_in": "Raman", "gruneisen_parameter": null, "slope_cm-1_per_GPa": null, "kinetic_energy_and_motion": "Ca 40%, Si 30%, Al 30%"}, {"frequency_cm-1": 54, "symmetry": "E2u", "allowed_in": "neither Raman nor infrared", "gruneisen_parameter": 2.1, "slope_cm-1_per_GPa": 2.1, "kinetic_energy_and_motion": "Ca 41%, Si 31%, Al 28%"}, {"frequency_cm-1": 65, "symmetry": "B2u", "allowed_in": "neither Raman nor infrared", "gruneisen_parameter": 1.9, "slope_cm-1_per_GPa": 2.4, "kinetic_energy_and_motion": "Ca 42%, Al 33%, Si 25%"}, {"frequency_cm-1": 70, "symmetry": "B1g", "allowed_in": "neither Raman nor infrared", "gruneisen_parameter": 1.9, "slope_cm-1_per_GPa": 2.5, "kinetic_energy_and_motion": "Si 35%, Al 35%, Ca 30%"}, {"frequency_cm-1": 98, "symmetry": "E1g", "allowed_in": "Raman", "gruneisen_parameter": 2.1, "slope_cm-1_per_GPa": 3.8, "kinetic_energy_and_motion": "Si 35%, Al 34%, Ca 31%"}, {"frequency_cm-1": 101, "symmetry": "E1u", "allowed_in": "infrared", "gruneisen_parameter": 2.0, "slope_cm-1_per_GPa": 3.9, "kinetic_energy_and_motion": "Ca 38%, Si 33%, Al 29%"}, {"frequency_cm-1": 102, "symmetry": "A1g", "allowed_in": "Raman", "gruneisen_parameter": 1.7, "slope_cm-1_per_GPa": 3.2, "kinetic_energy_and_motion": "Al 80%, Ca 16%"}, {"frequency_cm-1": 106, "symmetry": "B2u", "allowed_in": "neither Raman nor infrared", "gruneisen_parameter": 1.6, "slope_cm-1_per_GPa": 3.1, "kinetic_energy_and_motion": "Si 63%, Al 35%"}, {"frequency_cm-1": 115, "symmetry": "A2u", "allowed_in": "infrared", "gruneisen_parameter": 1.8, "slope_cm-1_per_GPa": 3.9, "kinetic_energy_and_motion": "Si 73%"}, {"frequency_cm-1": 131, "symmetry": "E2g", "allowed_in": "Raman", "gruneisen_parameter": 1.9, "slope_cm-1_per_GPa": 4.7, "kinetic_energy_and_motion": "Si 53%, Al 47%"}, {"frequency_cm-1": 134, "symmetry": "A1g", "allowed_in": "Raman", "gruneisen_parameter": 1.7, "slope_cm-1_per_GPa": 4.2, "kinetic_energy_and_motion": "Si 84%, Ca 16%"}, {"frequency_cm-1": 135, "symmetry": "A2u", "allowed_in": "infrared", "gruneisen_parameter": 1.4, "slope_cm-1_per_GPa": 3.6, "kinetic_energy_and_motion": "Si 55%, Al 30%, Ca 15%"}, {"frequency_cm-1": 137, "symmetry": "B1g", "allowed_in": "neither Raman nor infrared", "gruneisen_parameter": 1.4, "slope_cm-1_per_GPa": 3.6, "kinetic_energy_and_motion": "Si 67%, Al 32%"}, {"frequency_cm-1": 152, "symmetry": "E2u", "allowed_in": "neither Raman nor infrared", "gruneisen_parameter": 2.2, "slope_cm-1_per_GPa": 6.2, "kinetic_energy_and_motion": "Ca 99%"}, {"frequency_cm-1": 156, "symmetry": "B1g", "allowed_in": "neither Raman nor infrared", "gruneisen_parameter": 1.4, "slope_cm-1_per_GPa": 4.1, "kinetic_energy_and_motion": "Si 73%, Al 27%"}, {"frequency_cm-1": 170, "symmetry": "E1u", "allowed_in": "infrared", "gruneisen_parameter": 2.07, "slope_cm-1_per_GPa": 6.6, "kinetic_energy_and_motion": "Ca 61%, Si 20%, Al 19%"}, {"frequency_cm-1": 177, "symmetry": "E1g", "allowed_in": "Raman", "gruneisen_parameter": 2.05, "slope_cm-1_per_GPa": 6.8, "kinetic_energy_and_motion": "Ca 69%, Si 18%"}, {"frequency_cm-1": 185, "symmetry": "B2u", "allowed_in": "neither Raman nor infrared", "gruneisen_parameter": 2.32, "slope_cm-1_per_GPa": 8.0, "kinetic_energy_and_motion": "Ca 99%"}, {"frequency_cm-1": 188, "symmetry": "E2u", "allowed_in": "neither Raman nor infrared", "gruneisen_parameter": 2.04, "slope_cm-1_per_GPa": 7.1, "kinetic_energy_and_motion": "Ca 60%, Si 22%, Al 18%"}, {"frequency_cm-1": 195, "symmetry": "E2g", "allowed_in": "Raman", "gruneisen_parameter": 2.02, "slope_cm-1_per_GPa": 7.3, "kinetic_energy_and_motion": "Ca 59%, Si 23%, Al 17%"}, {"frequency_cm-1": 199, "symmetry": "E1u", "allowed_in": "infrared", "gruneisen_parameter": 2.02, "slope_cm-1_per_GPa": 7.5, "kinetic_energy_and_motion": "Ca 58%, Si 24%, Al 18%"}, {"frequency_cm-1": 200, "symmetry": "A1g", "allowed_in": "Raman", "gruneisen_parameter": 2.05, "slope_cm-1_per_GPa": 7.7, "kinetic_energy_and_motion": "Ca 68%, Al 20%"}, {"frequency_cm-1": 201, "symmetry": "A2u", "allowed_in": "infrared", "gruneisen_parameter": 2.02, "slope_cm-1_per_GPa": 7.5, "kinetic_energy_and_motion": "Ca 69%, Si 17%"}, {"frequency_cm-1": 215, "symmetry": "B1g", "allowed_in": "neither Raman nor infrared", "gruneisen_parameter": 1.89, "slope_cm-1_per_GPa": 7.5, "kinetic_energy_and_motion": "Ca 58%, Al 28%"}, {"frequency_cm-1": 216, "symmetry": "B2u", "allowed_in": "neither Raman nor infrared", "gruneisen_parameter": 1.75, "slope_cm-1_per_GPa": 7.0, "kinetic_energy_and_motion": "Ca 57%, Al 31%"}, {"frequency_cm-1": 219, "symmetry": "A2u", "allowed_in": "infrared", "gruneisen_parameter": 1.66, "slope_cm-1_per_GPa": 6.8, "kinetic_energy_and_motion": "Ca 56%, Al 34%"}, {"frequency_cm-1": 444, "symmetry": "E2g", "allowed_in": "Raman", "gruneisen_parameter": 0.84, "slope_cm-1_per_GPa": 7.0, "kinetic_energy_and_motion": "Al 53%, Si 47%; stretches Al–Si"}, {"frequency_cm-1": 444, "symmetry": "E1g", "allowed_in": "Raman", "gruneisen_parameter": 0.86, "slope_cm-1_per_GPa": 7.2, "kinetic_energy_and_motion": "Al 53%, Si 47%; stretches Al–Si"}, {"frequency_cm-1": 446, "symmetry": "E2u", "allowed_in": "neither Raman nor infrared", "gruneisen_parameter": 0.86, "slope_cm-1_per_GPa": 7.1, "kinetic_energy_and_motion": "Al 53%, Si 47%; stretches Al–Si"}, {"frequency_cm-1": 447, "symmetry": "E1u", "allowed_in": "infrared", "gruneisen_parameter": 0.85, "slope_cm-1_per_GPa": 7.0, "kinetic_energy_and_motion": "Al 53%, Si 47%; stretches Al–Si"}, {"frequency_cm-1": 456, "symmetry": "E2g", "allowed_in": "Raman", "gruneisen_parameter": 0.83, "slope_cm-1_per_GPa": 7.0, "kinetic_energy_and_motion": "Al 53%, Si 47%; stretches Al–Si"}, {"frequency_cm-1": 456, "symmetry": "E1u", "allowed_in": "infrared", "gruneisen_parameter": 0.82, "slope_cm-1_per_GPa": 6.9, "kinetic_energy_and_motion": "Al 53%, Si 47%; stretches Al–Si"}], "bulk_modulus_GPa": 54, "percent_change_of_axes_for_1_percent_of_volume": {"a": 0.18, "c": 0.63}}, "ground_state": {"method": "r²SCAN", "program": "dft", "energy_above_hull_meV_per_atom": 0, "magnetic_order": "none"}, "notes_on_the_results": {"notes": ["In frozen waves, with the same functional and other k-points, the mode nearest to the one at 30 cm⁻¹ lies at 45, so that frequency is doubtful.", "In frozen waves, with the same functional and other k-points, the mode nearest to the one at 31 cm⁻¹ lies at 45, so that frequency is doubtful.", "If it's really a metal, free electrons largely hide the infrared lines.", "A separate calculation of its harmonic spectrum, by frozen waves, found no imaginary mode at its own wavevectors."]}, "run_times": {"this_property": ["r²SCAN relaxation in a fixed cell, 5 runs (18 atoms, 288 k-points): from 13 s (2 steps) to 27 s (3 steps) on 16 vCPUs, summing to 96 s.", "r²SCAN DFPT Γ-point phonons with their ground state, 3 runs (18 atoms, 288 k-points): 5.1 to 9.2 min each on 16 vCPUs, summing to 22 min.", "Together these used 6.2 vCPU-hours."]}}